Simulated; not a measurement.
{"formula": "BaCu2GeSe4", "space_group": "P3_121", "property": "orbital make-up of the electronic states", "method": {"name": "r²SCAN+rVV10, with Löwdin's projections of the states", "program": "our DFT code", "known_error": "In our tests on 61 crystals, our DFT code and VASP agreed within 0.05 eV on a centre and 1 point on a share nine times in ten, but another choice of orbitals often changes a share by 10 to 60% of itself, and typically moves a centre by 0.1 eV, or by 0.3 for an early metal's d and 0.7 for a metal's p."}, "notes": ["Our DFT code projects the states on free atoms' orbitals, made orthogonal by Löwdin's method, and our own script averages over energy, so counts and shares are approximate.", "A shell's centre is the mean energy of the middle 80% of its filled states, over all its element's atoms, and its marks are the means around their 10% and 90% points. Its count includes its share of the bonds, so a formally empty shell has one too.", "Energies are from the valence-band top, and states are counted down to −12 eV, or −17 for Ba 5p, Ge 4s, Ge 4p and Se 4p. A shell may have gaps between its marks, so its centre is a mean and needn't be a level. Weight in a distant band can pull a mark far out, and the centre too.", "The shares of the highest filled and the lowest empty state are means over any states that are degenerate with them. Those within 0.3 eV can differ, since a flatter band nearby can outweigh that state.", "The rest of the states lies in shells that aren't named, such as most elements' outer s, or in no orbital, as between the atoms. At the lowest empty state it is so large that the named shells are a poor description. Most metals' empty p shells aren't projected on, so their neighbours' counts and shares take in part of that weight.", "The empty d shell of Ba is projected on for the shares, and not for the counts.", "The d shell of Ba is wide enough to take in part of the neighbours' states, so its weight in the filled states can be too high.", "These states are calculated without spin–orbit coupling, which would split Ba 5p and Se 4p.", "The remaining notes are on the crystal's structure and ground state.", "r²SCAN+rVV10 puts Cu's and Ag's filled d levels too high, so such a compound's gap is typically 0.6 to 1.1 eV too narrow, and can close."], "values": {"filled_shells": {"Ba 5p": {"electrons_per_atom": 6.0, "centre_eV": -13.04, "lower_mark_eV": -14.0, "upper_mark_eV": -12.5}, "Cu 3d": {"electrons_per_atom": 9.8, "centre_eV": -1.91, "lower_mark_eV": -3.5, "upper_mark_eV": -0.8}, "Ge 4s": {"electrons_per_atom": 1.3, "centre_eV": -10.1, "lower_mark_eV": -14.8, "upper_mark_eV": -5.8}, "Ge 4p": {"electrons_per_atom": 2.2, "centre_eV": null, "lower_mark_eV": null, "upper_mark_eV": -2.2}, "Se 4p": {"electrons_per_atom": 4.8, "centre_eV": -3.32, "lower_mark_eV": -5.9, "upper_mark_eV": -0.9}}, "shares_within_0.3_eV_of_the_valence_band_top_percent": {"Se 4p": 51, "Cu 3d": 43, "Ba 5d": 1, "Ge 4p": 1, "the rest": 4}, "shares_within_0.3_eV_of_the_conduction_band_bottom_percent": {"Se 4p": 41, "Ge 4s": 24, "Ba 5d": 11, "Cu 3d": 8, "the rest": 16}, "shares_of_the_highest_filled_state_percent": {"Se 4p": 55, "Cu 3d": 40, "Ba 5d": 1, "the rest": 3}, "shares_of_the_lowest_empty_state_percent": {"Se 4p": 21, "Ge 4s": 16, "Ba 5d": 1, "the rest": 61}}, "structure": {"cell": {"a": 6.493, "c": 16.159}, "sites": [["Ba", "3a", 0.4508, 0, "1/3"], ["Cu", "6c", 0.0752, 0.4289, 0.4217], ["Ge", "3b", 0.2866, 0, "5/6"], ["Se", "6c", 0.0372, 0.5317, 0.0517], ["Se", "6c", 0.1054, 0.7706, 0.4965]], "relaxed_in": "r²SCAN+rVV10", "starting_structure": "a calculated one from the Materials Project"}, "ground_state": {"method": "r²SCAN+rVV10", "program": "our DFT code", "energy_above_hull_meV_per_atom": 10, "magnetic_order": "none"}, "notes_on_the_results": {"notes": ["Part of Ge 4p lies far down, among the s bands, which pull its lower mark down to −13.8 eV, and can pull its centre too, which comes out at −6.23 eV, so neither is given as a value.", "The highest energy at which Ba 5p holds most of the states is −12.44 eV, and the next band begins 3.65 eV above that."]}, "run_times": {"this_property": ["Our DFT code, r²SCAN+rVV10 single point with density of states, 2 runs (24 atoms, 75 k-points, 400-point k-mesh for the density of states): 1.9 to 2.1 min each on 16 vCPUs (AMD EPYC).", "Of these, the runs added for the analysis of the shells (methods run: r²SCAN+rVV10) used 33 vCPU-minutes.", "Of these, the runs added for the analysis of the band edges (methods run: r²SCAN+rVV10) used 30 vCPU-minutes.", "A calculation may also rest on runs that weren't added for it."]}}